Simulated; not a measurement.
{"material": "HfO2 with Ce on 12.5% of the cation sites, with the dopants filling adjacent cation planes in turn, normal to the polar phase's a axis, stress-free", "series": ["HfO2 with 4 Ce on cation sites, in a cell of 32 formula units, stress-free: the dopants' arrangement changes", "HfO2 with 4 X on cation sites, in a cell of 32 formula units, with the dopants filling adjacent cation planes in turn, normal to the polar phase's a axis, stress-free: the element X changes"], "method": "Plane-wave PAW DFT in our DFT code, with static nuclei, in a neutral periodic cell of 32 formula units, Hf28Ce4O64. Structures were searched with the learned potential PET-MAD, which also proposed the steps, and relaxed on r²SCAN+rVV10's forces at the k-point (¼, ¼, ¼). Values in r²SCAN, PBEsol and LDA are each relaxed again in that functional, on its own lattice, and HSE06's are single points on the r²SCAN+rVV10 structures. Energies, gaps and charges are taken on four k-points that include Γ, after a search for lower electronic states, which also tries spin in the main method, and in the others if the gap is narrow. A gap is between the last filled and the first empty level there, a defect's included. The smooth cutoff is centred at 570 eV, or 510 eV in HSE06. The cell's edges are free and its angles held, but for the monoclinic phase's own. The polar phase's long axis is a, its polar and spacer layers alternate along b, and its polar axis is c. Space groups are those of the pure oxides. Each phase was tested for a plateau by relaxing its atoms further, towards 0.001 eV/Å, and then its cell if they moved, and any fall of over 0.5 meV per formula unit was kept. VASP 6.6.1 repeated the r²SCAN+rVV10 points at (¼, ¼, ¼) and 600 eV. Coordinations are Hoppe's effective ones, with their weighted bond lengths. The search for the tetragonal phase leans against forms in which Hf and Zr lose their eighth bond, and of two searches for a sevenfold phase, one that keeps it whole is preferred to one that half collapses. Two cells' levels are lined up by the mean electrostatic potential at their O atoms. There is no vibrational, surface or interface energy.", "known_errors": ["The checks against measurements give mean differences, for r²SCAN+rVV10 unless another method is named. Our marks were set beforehand. A value's is in brackets, and changes between compositions or stresses have to be within 50% of their size, with 80% going the right way.", "The polar phase's lattice constants, against measured ones of HfO2 with Ce, Y or Zr and of ZrO2: 0.6% off on 16 values (mark 1%). This met our marks.", "The HSE06 gap, against a film of Hf0.5Zr0.5O2: 6% too high on 1 value (mark 10%). This met our marks.", "The tetragonal phase's energy over the monoclinic's at 0 K, against the heats of that change in hot HfO2 and ZrO2: 28% too high on 2 values (mark 30%); the change is 98% off. This missed our marks.", "Whether the dopants with which one lab found a high remanent polarisation (Y, La, Sr, Ba, Nd, Sm and Er) favour polar over monoclinic HfO2, at 6.25%, more than those with a low one (Al, Ga, In, Mg, Co and Ni): 42 of 42 pairs go the right way. This met our marks. The order within either group wasn't tested.", "Which way HfO2's phases move with more Y, Sr, Ba, Mg or Ce, against experiment: 5 of 6 go the right way. This met our marks. The wrong one is Mg's.", "Other dopants weren't checked, nor the effects of vacancies or strain.", "VASP's r²SCAN+rVV10 differs by 6% on 23 energies (of 36 meV per formula unit on average).", "In undoped crystals, on 33 energies (of 47 meV per formula unit on average), the differences from the RPA are 6% for r²SCAN+rVV10, 33% for r²SCAN, 13% for PBEsol, 35% for LDA and 50% for HSE06.", "A doped cell's stress-free phases are searched twice, the second time harder. So a lower form may remain.", "Another quasi-random arrangement of the dopants changed 84 energies between phases by 24% on average, and 28 meV per formula unit at most."], "energy_over_the_polar_phase_meV_per_formula_unit": {"monoclinic (P2₁/c)": {"r²SCAN+rVV10": -23.0, "r²SCAN": -40.0, "PBEsol": -40.6, "LDA": -28.3, "HSE06": -49.6, "r²SCAN+rVV10 in VASP": -24.1, "methods_agree_on_the_sign": "yes"}, "antipolar orthorhombic (Pbca)": {"r²SCAN+rVV10": -14.3, "r²SCAN": -10.4, "PBEsol": -10.9, "LDA": -12.8, "HSE06": -7.8, "r²SCAN+rVV10 in VASP": -15.2, "methods_agree_on_the_sign": "yes"}, "non-polar orthorhombic (Pbcn)": {"r²SCAN+rVV10": 73.8, "r²SCAN": 32.0, "PBEsol": 69.4, "HSE06": 9.3, "r²SCAN+rVV10 in VASP": 81.3, "methods_agree_on_the_sign": "yes among these, but there is no value in LDA"}}, "lowest_of_these": {"r²SCAN+rVV10": "monoclinic", "r²SCAN": "monoclinic", "PBEsol": "monoclinic", "LDA": "monoclinic", "HSE06": "monoclinic", "r²SCAN+rVV10 in VASP": "monoclinic"}, "changes": {"from": "HfO2 with Ce on 12.5% of the cation sites, stress-free", "the polar phase's own energy, in meV per formula unit": {"r²SCAN+rVV10": 6.6, "r²SCAN": 7.3, "PBEsol": 6.8, "LDA": 7.1, "HSE06": 7.1, "methods_agree_on_the_sign": "yes"}, "the monoclinic (P2₁/c) phase's energy over the polar phase's, in meV per formula unit": {"r²SCAN+rVV10": -9.7, "r²SCAN": -8.1, "PBEsol": -8.6, "LDA": -10.4, "HSE06": -5.0, "methods_agree_on_the_sign": "yes"}, "the antipolar orthorhombic (Pbca) phase's energy over the polar phase's, in meV per formula unit": {"r²SCAN+rVV10": -5.2, "r²SCAN": -5.1, "PBEsol": -4.6, "LDA": -5.1, "HSE06": -4.5, "methods_agree_on_the_sign": "yes"}, "the non-polar orthorhombic (Pbcn) phase's energy over the polar phase's, in meV per formula unit": {"r²SCAN+rVV10": 10.8, "r²SCAN": 7.9, "PBEsol": 7.6, "HSE06": 3.4, "methods_agree_on_the_sign": "yes among these, but there is no value in LDA", "note": "The other case's record lists a doubt on this."}, "the polar phase's gap, in eV": {"r²SCAN+rVV10": -0.02, "r²SCAN": -0.03, "PBEsol": -0.02, "LDA": -0.02, "HSE06": -0.02, "methods_agree_on_the_sign": "too close to tell"}, "the polar phase's last filled and first empty levels, in eV": {"HSE06": [-0.01, -0.03]}}, "phases": {"polar orthorhombic (Pca2₁)": {"search": "PET-MAD relaxed 51 starts, of which 51 kept this phase, and r²SCAN+rVV10 refined 2.", "r²SCAN+rVV10": {"a_b_c_A": [5.276, 5.073, 5.093], "volume_per_cation_site_A3": 34.08, "by_element": {"Ce": {"coordination": 6.7, "bond_A": 2.261, "bader_charge_e": 2.41}, "Hf": {"coordination": 6.8, "bond_A": 2.137, "bader_charge_e": 2.73}, "O": {"coordination": 3.4, "bond_A": 2.147, "bader_charge_e": -1.34}}, "mean_anion_shifts_from_fluorite_A": {"tetragonal_along_a": 0.351, "polar_along_c": 0.282, "antipolar_along_c": 0.288}, "rms_shift_from_the_pure_phase_A": 0.09}, "r²SCAN": {"a_b_c_A": [5.293, 5.086, 5.11]}, "PBEsol": {"a_b_c_A": [5.27, 5.073, 5.092]}, "LDA": {"a_b_c_A": [5.223, 5.034, 5.047]}, "gap_eV": {"r²SCAN+rVV10": 2.28, "r²SCAN": 2.23, "PBEsol": 2.0, "LDA": 2.06, "HSE06": 3.87}}, "monoclinic (P2₁/c)": {"search": "PET-MAD relaxed 51 starts, of which 51 kept this phase, and r²SCAN+rVV10 refined 2.", "r²SCAN+rVV10": {"a_b_c_A": [5.293, 5.148, 5.226], "angles_deg": [90.0, 90.0, 98.7], "volume_per_cation_site_A3": 35.19, "by_element": {"Ce": {"coordination": 6.6, "bond_A": 2.253, "bader_charge_e": 2.41}, "Hf": {"coordination": 6.7, "bond_A": 2.132, "bader_charge_e": 2.72}, "O": {"coordination": 3.4, "bond_A": 2.144, "bader_charge_e": -1.34}}}, "r²SCAN": {"a_b_c_A": [5.339, 5.174, 5.222], "angles_deg": [90.0, 90.0, 99.0]}, "PBEsol": {"a_b_c_A": [5.311, 5.157, 5.215], "angles_deg": [90.0, 90.0, 99.2]}, "LDA": {"a_b_c_A": [5.248, 5.109, 5.179], "angles_deg": [90.0, 90.0, 99.0]}, "gap_eV": {"r²SCAN+rVV10": 2.31, "r²SCAN": 2.26, "PBEsol": 2.04, "LDA": 2.1, "HSE06": 3.87}, "last_filled_and_first_empty_levels'_shifts_from_the_polar_phase_eV": {"HSE06": [0.03, 0.03]}}, "antipolar orthorhombic (Pbca)": {"search": "PET-MAD relaxed 51 starts, of which 51 kept this phase, and r²SCAN+rVV10 refined 2.", "r²SCAN+rVV10": {"a_b_c_A": [5.266, 5.048, 5.094], "volume_per_cation_site_A3": 33.85, "by_element": {"Ce": {"coordination": 6.8, "bond_A": 2.265, "bader_charge_e": 2.41}, "Hf": {"coordination": 6.8, "bond_A": 2.139, "bader_charge_e": 2.73}, "O": {"coordination": 3.4, "bond_A": 2.149, "bader_charge_e": -1.34}}}, "r²SCAN": {"a_b_c_A": [5.277, 5.063, 5.11]}, "PBEsol": {"a_b_c_A": [5.261, 5.048, 5.091]}, "LDA": {"a_b_c_A": [5.22, 5.006, 5.046]}, "gap_eV": {"r²SCAN+rVV10": 2.33, "r²SCAN": 2.29, "PBEsol": 2.06, "LDA": 2.1, "HSE06": 3.91}, "last_filled_and_first_empty_levels'_shifts_from_the_polar_phase_eV": {"HSE06": [-0.07, -0.03]}}, "tetragonal (P4₂/nmc)": {"search": "PET-MAD relaxed 59 starts, of which 59 kept this phase, and r²SCAN+rVV10 refined 4.", "not_found": "In r²SCAN+rVV10 it distorted past our own limits for counting it as that phase. It ended 0.43 Å rms from the pure tetragonal phase, with 6 atoms over 0.7 Å from its sites, and 15% of the way to the polar phase. That end lies at +33.5 meV per formula unit from the polar phase."}, "non-polar orthorhombic (Pbcn)": {"search": "PET-MAD relaxed 51 starts, of which 51 kept this phase, and r²SCAN+rVV10 refined 2.", "r²SCAN+rVV10": {"a_b_c_A": [5.685, 4.987, 5.228], "volume_per_cation_site_A3": 37.06, "by_element": {"Ce": {"coordination": 5.7, "bond_A": 2.219, "bader_charge_e": 2.42}, "Hf": {"coordination": 5.8, "bond_A": 2.086, "bader_charge_e": 2.74}, "O": {"coordination": 2.9, "bond_A": 2.098, "bader_charge_e": -1.35}}}, "r²SCAN": {"a_b_c_A": [5.751, 4.973, 5.261]}, "PBEsol": {"a_b_c_A": [5.709, 4.976, 5.233]}, "gap_eV": {"r²SCAN+rVV10": 2.51, "r²SCAN": 2.5, "PBEsol": 2.26, "HSE06": 4.2}, "last_filled_and_first_empty_levels'_shifts_from_the_polar_phase_eV": {"HSE06": [-0.34, -0.01]}}}, "r²SCAN+rVV10_structure_of_the_polar_phase": {"cell_A": [[10.553, 0.0, 0.0], [0.0, 10.147, 0.0], [0.0, 0.0, 10.186]], "fractional_positions": {"Ce": "0.0131 0.0043 0.0046; 0.0095 0.0022 0.5017; 0.9892 0.2526 0.2563; 0.9865 0.7402 0.7483", "Hf": "0.9840 0.2455 0.7520; 0.0163 0.5092 0.9966; 0.0178 0.5101 0.5008; 0.9833 0.7350 0.2480; 0.2402 0.0061 0.2534; 0.2394 0.0143 0.7501; 0.2682 0.2414 0.9992; 0.2677 0.2408 0.4982; 0.2362 0.5127 0.2477; 0.2376 0.5050 0.7516; 0.2711 0.7394 0.9990; 0.2722 0.7387 0.4999; 0.5169 0.0087 0.9998; 0.5170 0.0074 0.4992; 0.4832 0.2421 0.2497; 0.4836 0.2419 0.7494; 0.5154 0.5070 0.9990; 0.5155 0.5078 0.4994; 0.4844 0.7424 0.2490; 0.4842 0.7428 0.7497; 0.7301 0.0104 0.2486; 0.7305 0.0117 0.7494; 0.7629 0.2430 0.9989; 0.7605 0.2448 0.5054; 0.7301 0.5096 0.2485; 0.7304 0.5083 0.7488; 0.7609 0.7382 0.0023; 0.7619 0.7366 0.4955", "O": "0.1451 0.1394 0.1249; 0.1306 0.1423 0.3761; 0.1361 0.1535 0.6273; 0.1248 0.1519 0.8718; 0.0692 0.4259 0.1739; 0.1763 0.4034 0.4214; 0.0647 0.4155 0.6850; 0.1850 0.4087 0.9308; 0.1344 0.6518 0.1230; 0.1186 0.6419 0.3725; 0.1426 0.6357 0.6184; 0.1244 0.6374 0.8772; 0.0689 0.9103 0.2033; 0.1936 0.9049 0.4336; 0.0697 0.9255 0.6970; 0.1899 0.9037 0.9259; 0.3874 0.1060 0.1257; 0.3706 0.1041 0.3764; 0.3843 0.1063 0.6248; 0.3694 0.1053 0.8763; 0.3152 0.3410 0.1799; 0.4311 0.3419 0.4288; 0.3180 0.3406 0.6780; 0.4326 0.3411 0.9268; 0.3841 0.6054 0.1248; 0.3681 0.6044 0.3745; 0.3873 0.6056 0.6257; 0.3694 0.6049 0.8744; 0.3203 0.8395 0.1783; 0.4377 0.8384 0.4281; 0.3170 0.8400 0.6797; 0.4369 0.8395 0.9299; 0.6304 0.1466 0.1245; 0.6125 0.1440 0.3755; 0.6300 0.1444 0.6256; 0.6138 0.1442 0.8749; 0.5633 0.4104 0.1786; 0.6804 0.4100 0.4277; 0.5661 0.4081 0.6761; 0.6792 0.4094 0.9287; 0.6308 0.6441 0.1260; 0.6156 0.6439 0.3745; 0.6316 0.6459 0.6252; 0.6153 0.6443 0.8755; 0.5678 0.9087 0.1774; 0.6836 0.9089 0.4278; 0.5654 0.9108 0.6800; 0.6857 0.9101 0.9287; 0.8704 0.1080 0.1267; 0.8541 0.1119 0.3763; 0.8769 0.1150 0.6303; 0.8602 0.1126 0.8712; 0.8113 0.3483 0.1739; 0.9285 0.3411 0.4499; 0.8128 0.3408 0.6884; 0.9359 0.3375 0.9360; 0.8813 0.6063 0.1212; 0.8667 0.5977 0.3695; 0.8737 0.5983 0.6173; 0.8617 0.5972 0.8757; 0.8178 0.8417 0.1809; 0.9337 0.8193 0.4310; 0.8152 0.8509 0.6656; 0.9278 0.8253 0.9389"}}, "notes_on_the_results": {"doubts": ["In LDA, the Pbcn phase relaxed to a structure nearer to the polar phase. It ended 0.09 Å rms from the pure polar phase, with 0 atoms over 0.7 Å from its sites, and 3% of the way to the monoclinic phase."]}, "run_times": ["one phase's search with PET-MAD, and its r²SCAN+rVV10 relaxations in our DFT code, 10 runs (96 atoms): 173 to 948 s each on 8 vCPUs (AMD EPYC, Intel Xeon).", "tighter r²SCAN+rVV10 relaxations of the phases in our DFT code, 4 runs (96 atoms): 98 to 158 s each on 8 vCPUs (AMD EPYC, Intel Xeon).", "r²SCAN+rVV10 single points in our DFT code, with a search for lower electronic states and Bader charges (96 atoms): 4,610 s on 8 vCPUs (Intel Xeon).", "the phases, bands and saddle relaxed again in r²SCAN, in our DFT code, with steps from PET-MAD (96 atoms): 5,859 s on 8 vCPUs (Intel Xeon).", "tighter r²SCAN relaxations of the phases in our DFT code (96 atoms): 531 s on 8 vCPUs (Intel Xeon).", "r²SCAN single points in our DFT code, with a search for lower electronic states (96 atoms): 960 s on 8 vCPUs (Intel Xeon).", "the phases, bands and saddle relaxed again in PBEsol, in our DFT code, with steps from PET-MAD (96 atoms): 6,148 s on 8 vCPUs (Intel Xeon).", "tighter PBEsol relaxations of the phases in our DFT code (96 atoms): 185 s on 8 vCPUs (Intel Xeon).", "PBEsol single points in our DFT code, with a search for lower electronic states (96 atoms): 537 s on 8 vCPUs (Intel Xeon).", "the phases, bands and saddle relaxed again in LDA, in our DFT code, with steps from PET-MAD (96 atoms): 5,338 s on 8 vCPUs (Intel Xeon).", "tighter LDA relaxations of the phases in our DFT code (96 atoms): 271 s on 8 vCPUs (Intel Xeon).", "LDA single points in our DFT code, with a search for lower electronic states (96 atoms): 554 s on 8 vCPUs (AMD EPYC).", "HSE06 single points in our DFT code, with a search for lower electronic states (96 atoms): 6,047 s on 16 vCPUs (AMD EPYC).", "r²SCAN+rVV10 single points in our DFT code, with a search for lower electronic states (96 atoms): 213 s on 16 vCPUs (Intel Xeon).", "HSE06 single points in our DFT code, with a search for lower electronic states (96 atoms): 126 s on one H100."]}